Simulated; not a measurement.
{"formula": "Ru3Pt", "space_group": "P-6m2", "property": "Bader charges", "method": {"name": "r²SCAN, with Bader's analysis of the density", "program": "our DFT code", "known_error": "In our tests on over 100 crystals, our DFT code's and VASP's mean charges of an element differed by 0.01 e in the median, and by about 0.3 e at most, in perchlorates, where our DFT code's match a calculation with all the electrons."}, "notes": ["A Bader charge is not an oxidation state: in a salt it's usually smaller, and in an alloy it also counts how the atoms share the space.", "Our own script averages the atoms' charges, and gives any maximum of the density on a bond between two like atoms of a non-metal or metalloid to those atoms.", "Electrons between the atoms, as in an electride, count as an atom's unless the density has a maximum there.", "The values leave out spin–orbit coupling."], "structure": {"cell": {"a": 2.722, "c": 8.71}, "sites": [["Ru", "1a", 0, 0, 0], ["Ru", "2h", "1/3", "2/3", 0.237], ["Pt", "1b", 0, 0, 0.5]], "relaxed_in": "r²SCAN", "starting_structure": "a calculated one from the Alexandria database"}, "values": {"mean_charges_e": {"Ru": 0.09, "Pt": -0.28}, "mean_basin_volumes_Å3": {"Ru": 13.4, "Pt": 15.6}}, "ground_state": {"method": "r²SCAN", "program": "our DFT code", "energy_above_hull_meV_per_atom": 22, "magnetic_order": "none"}, "run_times": {"this_property": ["Our DFT code, r²SCAN single point with Bader charges (4 atoms, 4,608 k-points): 12 s on 4 vCPUs (AMD EPYC)."]}}